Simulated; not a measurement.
{"formula": "Ba1.875Sr1.125GeO", "space_group": "Pnma", "property": "random alloy", "of": {"alloy": "(Ba1-xSrx)3GeO", "x": 0.375}, "method": {"name": "r²SCAN+rVV10 on a special quasirandom cell of 80 atoms, at 0 K and without the entropy of mixing; the gap is HSE06's without spin–orbit coupling, self-consistent on one k-point, plus what a dense mesh adds in the end members, and with degenerate band edges averaged", "program": "The DFT code, and icet 4.0 for the arrangement", "known_error": "In our tests on 27 semiconductors to which it gave under 1 eV, HSE06 missed the measured gap by 0.2 eV on average; in 15 alloys, mostly of tetrahedral semiconductors, its bowing was 0.2 eV off on average."}, "notes": ["The gap with spin–orbit coupling is HSE06's, less the 0.02 eV that the coupling takes from the end members' gaps in r²SCAN+rVV10, in proportion.", "The distances are means over each shared site's 2 nearest atoms.", "Sr is spread evenly over 2 kinds of site, though real atoms may prefer one."], "values": {"band_gap_eV": 0.61, "band_gap_with_spin_orbit_eV": 0.59, "gap_type": "direct", "valence_top_at": "Γ", "conduction_bottom_at": "Γ", "bowing_at_this_x_eV": 0.15, "end_members_gaps_in_this_structure_eV": {"Ba3GeO": 0.58, "Sr3GeO": 0.73}, "mixing_energy_meV_per_atom": 18.2, "interaction_parameter_eV_per_shared_site": 0.13, "formation_energy_eV_per_atom": -1.573, "density_g_per_cm3": 5.16, "volume_Å3_per_atom": 28.62, "volume_above_vegards_law_percent": 0.4, "mean_nearest_neighbour_distances_Å": {"Ba–O": 2.71, "Sr–O": 2.59}}, "structure": {"cell": {"a": 7.41, "b": 10.474, "c": 7.375}, "sites": [[{"Ba": 0.625, "Sr": 0.375}, "4c", 0.0117, 0.25, 0.0678], [{"Ba": 0.625, "Sr": 0.375}, "8d", 0.2195, 0.0353, 0.719], ["Ge", "4c", 0.4741, 0.25, 0.9921], ["O", "4a", 0, 0, 0]], "relaxed_in": "r²SCAN+rVV10", "starting_structure": "one between the relaxed Ba3GeO and Sr3GeO, both begun in the structure of Ba3GeO, which is a calculated one from the Materials Project"}, "ground_state": {"method": "r²SCAN+rVV10", "program": "dft", "energy_above_hull_meV_per_atom": 43}, "notes_on_the_results": {"notes": ["Among measured and predicted phases the hull is of Ba2Ge (Pnma), SrO (Fm-3m) and Sr3GeO (Pnma), and lies 25 meV per atom below the end members in this structure, from which the mixing energy is taken.", "The structure is the supercell's average, in Ba3GeO's symmetry, and the atoms lie up to 0.18 Å from its sites. A learned potential took the relaxation's first steps, and DFT finished it.", "The formation energy is relative to bcc Ba, fcc Sr (ferromagnetic in r²SCAN+rVV10, unlike the real metal; the moments lower that metal by about 8 meV per Sr atom), diamond Ge and O₂ molecules."]}, "run_times": {"this_property": ["r²SCAN+rVV10 single point, 2 runs (20 atoms): 23 s (72 k-points) and 28 s (3×3×3 k-mesh, spin-polarised) on 4 vCPUs.", "r²SCAN+rVV10 relaxation (20 atoms, 36 k-points, 4 steps): 65 s on 4 vCPUs (Intel Xeon Platinum 8259CL).", "r²SCAN+rVV10 single point with band energies, 6 runs: from 10 s (20 atoms, 36 k-points, bands at 4 k-points) to 3.9 min (80 atoms, 1 k-point, bands at 2 k-points) on 4 vCPUs, summing to 6.7 min.", "The learned potential PET-MAD, first guess at the structure, which DFT may not use (20 atoms): 16 s on 4 vCPUs (AMD EPYC).", "r²SCAN+rVV10 single point, 4 runs (20 atoms): from 15 s (32 k-points) to 33 s (24 k-points, spin-polarised) on 4 vCPUs (AMD EPYC), summing to 98 s.", "r²SCAN+rVV10 single point (20 atoms, 72 k-points): 14 s on 16 vCPUs (AMD EPYC).", "r²SCAN+rVV10 relaxation, 3 runs: from 10 s (20 atoms, 24 k-points, 4 steps) to 92 s (80 atoms, 2×2×2 k-mesh, 5 steps) on 16 vCPUs (AMD EPYC), summing to 1.9 min.", "r²SCAN+rVV10 single point with band energies, 2 runs (20 atoms, 54 k-points): 10 s (bands at 5 k-points) and 19 s (bands at 74 k-points) on 16 vCPUs (AMD EPYC).", "The learned potential PET-MAD, relaxations of the shaken end members, with the choice of their supercell (80 atoms): 60 s on 4 vCPUs (AMD EPYC).", "HSE06 single point with band energies, 2 runs (20 atoms, bands at 3 k-points): 37 s (24 k-points) and 68 s (32 k-points) on 32 vCPUs (Intel Xeon).", "HSE06 single point with band energies, 2 runs (20 atoms, 4 k-points, bands at 3 k-points): 98 s to 2.0 min each on 16 vCPUs (Intel Xeon).", "icet and the learned potential PET-MAD, search for a special quasirandom structure, and its relaxation to start DFT from (80 atoms): 49 s on 4 vCPUs (AMD EPYC).", "r²SCAN+rVV10+SOC single point with band energies, 2 runs (20 atoms, 4 k-points, bands at 3 k-points): 62 to 91 s each on 4 vCPUs (Intel Xeon).", "HSE06 single point with unfolded bands, 2 runs (80 atoms, 1 k-point, bands at 1 k-point): 9.6 to 17 min each on 32 vCPUs.", "Together these used 18 vCPU-hours.", "Its runs, timed or not, include those on its pure end members."]}}